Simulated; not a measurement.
{"formula": "Mn4NiAuN2", "space_group": "P-6m2", "property": "relaxed structure and formation energy", "method": {"name": "r²SCAN", "program": "dft", "known_error": "On magnetic metals in our tests, it missed measured formation enthalpies by 0.08 eV per atom and volumes by 2% on average. Its competing phases and elements may have used any of our builds. Put on one zero, their energies agreed within 0.13 meV per atom in nine of ten, but about one magnetic run in fifty ended in another state."}, "notes": ["A learned potential took the relaxation's first steps, and DFT finished it. No distortion of lower symmetry was looked for, except any that an order of spins or orbitals brings, so the crystal may be unstable against one.", "The values with spin–orbit coupling rest on a further run, with no atom moved and the spins started along c. All the others leave it out.", "The hull is built from a list of measured and predicted phases of these elements, in the same method. Most of those were relaxed by a learned potential and then loosely by DFT, which in a few left the potential's cell as it was.", "In our tests the cohesive energies of 22 transition metals missed by 0.4 eV per atom on average, and a compound carries its elements' errors in proportion.", "The states at the Fermi level are averaged over about 0.1 eV.", "A label such as Mn1 counts that element's sites, in the structure's order.", "Our list of phases has no other structure of this formula, so none was compared.", "r²SCAN can give a metal moments that are too large, or that the real one lacks, and can choose the wrong order.", "r²SCAN's large moments on Mn made several metals' volumes over 5% too large in our tests."], "structure": {"cell": {"a": 2.907, "c": 12.966}, "sites": [["Mn", "2g", 0, 0, 0.3267], ["Mn", "2h", "1/3", "2/3", 0.1462], ["Ni", "1a", 0, 0, 0], ["Au", "1d", "1/3", "2/3", 0.5], ["N", "2i", "2/3", "1/3", 0.2397]], "relaxed_in": "r²SCAN", "before_relaxation": {"source": "a calculated one from the Open Quantum Materials Database", "space_group": "P-6m2", "cell": {"a": 2.839, "c": 12.776}, "sites": [["Mn", "2g", 0, 0, 0.3231], ["Mn", "2h", "1/3", "2/3", 0.1522], ["Ni", "1a", 0, 0, 0], ["Au", "1d", "1/3", "2/3", 0.5], ["N", "2i", "2/3", "1/3", 0.2392]]}}, "values": {"formation_energy_eV_per_atom": -0.385, "energy_above_hull_meV_per_atom": 97, "cohesive_energy_eV_per_atom": 4.21, "band_gap_eV": 0.0, "states_at_fermi_level_per_eV_per_atom": 0.34, "unenhanced_sommerfeld_coefficient_mJ_per_K2_per_mol_of_atoms": 0.81, "density_g_per_cm3": 8.81, "volume_Å3_per_atom": 11.86, "magnetic_order": "antiferromagnetic", "kind_of_order_is_decided_in_this_method": true, "net_moment_μB_per_formula_unit": 0.0, "formation_energy_with_spin_orbit_eV_per_atom": -0.39, "band_gap_with_spin_orbit_eV": 0.0, "states_at_fermi_level_with_spin_orbit_per_eV_per_atom": 0.35, "dimensions_of_bonding": 3, "is_polar": false, "nearest_neighbours_Å": {"Mn–N": 2.02, "Mn–Ni": 2.53, "Mn–Au": 2.8}, "neighbours": {"Mn1": "3 N at 2.02 Å, 3 Au at 2.80 Å and 9 Mn (3 at 2.88 and 6 at 2.91 Å)", "Mn2": "3 N at 2.07 Å, 3 Ni at 2.53 Å and 9 Mn (3 at 2.88 and 6 at 2.91 Å)", "Ni": "6 Mn at 2.53 Å and 6 Ni at 2.91 Å [distorted anticuboctahedron]", "Au": "6 Mn at 2.80 Å and 6 Au at 2.91 Å [anticuboctahedron]", "N": "6 Mn (3 at 2.02 and 3 at 2.07 Å) [NMn₆ octahedron]"}, "lowest_mixture_of_other_formulas": [{"formula": "Mn2NiAuN", "space_group": "P4/mmm", "share_of_atoms": 0.391, "formation_energy_eV_per_atom": -0.431, "structure_is_from": "OQMD"}, {"formula": "Mn3N2", "space_group": "I4/mmm", "share_of_atoms": 0.312, "formation_energy_eV_per_atom": -0.585, "structure_is_from": "the Materials Project"}, {"formula": "Mn3AuN", "space_group": "Pm-3m", "share_of_atoms": 0.234, "formation_energy_eV_per_atom": -0.504, "structure_is_from": "the Materials Project"}, {"formula": "MnNi3", "space_group": "Pm-3m", "share_of_atoms": 0.062, "formation_energy_eV_per_atom": -0.203, "structure_is_from": "the Materials Project"}], "energy_above_that_mixture_meV_per_atom": 97}, "notes_on_the_results": {"notes": ["Through its 3 N, each Mn shares edges with 3 Mn, and corners with 9 Mn (Mn–N–Mn 89 to 178°). That count leaves out Ni and Au.", "The formation energy is relative to antiferromagnetic δ-Mn (lower in r²SCAN than its usual form), ferromagnetic fcc Ni, fcc Au and N₂ molecules.", "In its magnetic order, a distortion shifts atoms by up to 0.06 Å, which is averaged out in the structure that is given. Before that averaging, Mn2 has 3 N (1 at 2.02 and 2 at 2.10 Å); Mn1 has 3 N (1 at 1.99 and 2 at 2.04 Å)."]}, "run_times": {"relaxation_and_ground_state": ["The learned potential PET-OMat, first guess at the structure, which DFT may not use (8 atoms): 8 s on 4 vCPUs (Intel Xeon).", "r²SCAN single point, 18 runs (8 atoms): from 14 s (588 k-points, light settings) to 74 s (1,156 k-points, spin-polarised) on 4 vCPUs (Intel Xeon), summing to 11 min.", "r²SCAN single point, 17 runs (16 atoms, spin-polarised): from 13 s (392 k-points, light settings) to 57 s (294 k-points, light settings) on 16 vCPUs, summing to 7.5 min.", "r²SCAN relaxation, 4 runs (spin-polarised): from 8 s (8 atoms, 507 k-points, 6 steps) to 54 s (16 atoms, 216 k-points, 7 steps) on 16 vCPUs, summing to 1.8 min.", "r²SCAN single point with band energies (16 atoms, 468 k-points, bands at 240 k-points, spin-polarised): 39 s on 16 vCPUs (AMD EPYC).", "r²SCAN single point with density of states (16 atoms, 120 k-points, 960-point k-mesh for the density of states, spin-polarised): 19 s on 16 vCPUs (AMD EPYC).", "r²SCAN+SOC single point with density of states (16 atoms, 120 k-points, 960-point k-mesh for the density of states): 51 s on 16 vCPUs (AMD EPYC).", "Together these used 3.7 vCPU-hours."]}}